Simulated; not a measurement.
{"series": "Ions by the loss of Br from PtBr2(CO)ₙ, in the gas", "what_changes": "the number of CO ligands, n", "about": "These values are gathered from the members' own records, and the series may have further members that aren't given here. A pair of members is compared in the methods that have both. The methods disagree on it if two put it in opposite orders, each by more than any stated margin, and it's otherwise too close to tell if one is within that margin. Signs are counted likewise. A percentage is null where the mean size is within the margin. Agreement between methods doesn't show that they're right.", "quantities": [{"quantity": "the threshold at 0 K of dissociative attachment, with the electron on what is lost, in eV", "methods_and_checks": ["A threshold is the least energy that an electron has to bring for the parts at rest, with no barrier or resonance calculated, and a negative one means that the step gives out energy. Single points in PySCF, in a triple-zeta basis with diffuse functions (quadruple zeta for CCSD(T)), on ωB97X-D3(BJ) structures, with a shared spin–orbit shift and, unless the value is vertical, zero-point energy. A member may never have been made. Each ion has the lowest form that any start reached. Other isomers weren't searched for, and may lie lower. Thresholds of attachment aren't checked against measurements."], "members": [{"member": "e⁻ + PtBr2 → PtBr + Br⁻", "ωB97M-V": -0.48, "PBE0-D3(BJ)": -0.07, "r²SCAN-D4": 0.36, "B2GP-PLYP-D3(BJ)": -0.18, "CCSD(T)": -0.18}, {"member": "e⁻ + PtBr2(CO) → PtBr(CO) + Br⁻", "ωB97M-V": -1.31, "PBE0-D3(BJ)": -1.05, "r²SCAN-D4": -0.86, "B2GP-PLYP-D3(BJ)": -0.99, "CCSD(T)": -1.07}, {"member": "e⁻ + PtBr2(CO)2 → PtBr(CO)2 + Br⁻", "ωB97M-V": -0.48, "PBE0-D3(BJ)": -0.41, "r²SCAN-D4": -0.44, "B2GP-PLYP-D3(BJ)": -0.32, "CCSD(T)": -0.39}], "agreement": {"margin": 0.05, "all methods": {"on_each_member's_sign": {"agree": 2, "disagree": 1}, "on_each_pair's_order": {"agree": 2, "disagree": 0, "too_close_to_tell": 1}}, "PBE0-D3(BJ) against ωB97M-V": {"on_each_member's_sign": {"agree": 3, "disagree": 0}, "on_each_pair's_order": {"agree": 2, "disagree": 0, "too_close_to_tell": 1}, "mean_difference": 0.247, "mean_absolute_difference_as_percent_of_the_mean_size": 32.6, "mean_absolute_difference_in_changes_between_members_as_percent_of_their_mean_size": 41.0}, "r²SCAN-D4 against ωB97M-V": {"on_each_member's_sign": {"agree": 2, "disagree": 1}, "on_each_pair's_order": {"agree": 2, "disagree": 0, "too_close_to_tell": 1}, "mean_difference": 0.443, "mean_absolute_difference_as_percent_of_the_mean_size": 58.6, "mean_absolute_difference_in_changes_between_members_as_percent_of_their_mean_size": 96.4}, "B2GP-PLYP-D3(BJ) against ωB97M-V": {"on_each_member's_sign": {"agree": 3, "disagree": 0}, "on_each_pair's_order": {"agree": 2, "disagree": 0, "too_close_to_tell": 1}, "mean_difference": 0.26, "mean_absolute_difference_as_percent_of_the_mean_size": 34.4, "mean_absolute_difference_in_changes_between_members_as_percent_of_their_mean_size": 19.3}, "CCSD(T) against ωB97M-V": {"on_each_member's_sign": {"agree": 3, "disagree": 0}, "on_each_pair's_order": {"agree": 2, "disagree": 0, "too_close_to_tell": 1}, "mean_difference": 0.21, "mean_absolute_difference_as_percent_of_the_mean_size": 27.8, "mean_absolute_difference_in_changes_between_members_as_percent_of_their_mean_size": 25.3}}}, {"quantity": "the threshold at 0 K of dissociative ionisation, in eV", "methods_and_checks": ["A threshold is the least energy that an electron has to bring for the parts at rest, with no barrier or resonance calculated, and a negative one means that the step gives out energy. Single points in PySCF, in a triple-zeta basis with diffuse functions (quadruple zeta for CCSD(T)), on ωB97X-D3(BJ) structures, with a shared spin–orbit shift and, unless the value is vertical, zero-point energy. A member may never have been made. Each ion has the lowest form that any start reached. Other isomers weren't searched for, and may lie lower. The check that follows covers only the members that are marked as within it. On 16 measured thresholds of dissociative ionisation (of halomethanes, three hydrides and three carbonyls), ωB97M-V is off by a mean of 0.25 eV (2.1%), which passes the limit of 3% that was set beforehand, as do its trends."], "members": [{"member": "e⁻ + PtBr2 → PtBr⁺ + Br + 2 e⁻", "ωB97M-V": 12.09, "PBE0-D3(BJ)": 12.44, "r²SCAN-D4": 12.8, "B2GP-PLYP-D3(BJ)": 12.37, "CCSD(T)": 12.4}, {"member": "e⁻ + PtBr2(CO) → PtBr(CO)⁺ + Br + 2 e⁻", "ωB97M-V": 11.6, "PBE0-D3(BJ)": 11.84, "r²SCAN-D4": 12.02, "B2GP-PLYP-D3(BJ)": 11.78, "CCSD(T)": 11.69}, {"member": "e⁻ + PtBr2(CO)2 → PtBr(CO)2⁺ + Br + 2 e⁻", "ωB97M-V": 11.11, "PBE0-D3(BJ)": 11.22, "r²SCAN-D4": 11.3, "B2GP-PLYP-D3(BJ)": 11.24, "CCSD(T)": 11.16}], "agreement": {"margin": 0.05, "all methods": {"on_each_member's_sign": {"agree": 3, "disagree": 0}, "on_each_pair's_order": {"agree": 3, "disagree": 0}}, "PBE0-D3(BJ) against ωB97M-V": {"on_each_member's_sign": {"agree": 3, "disagree": 0}, "on_each_pair's_order": {"agree": 3, "disagree": 0}, "mean_difference": 0.233, "mean_absolute_difference_as_percent_of_the_mean_size": 2.0, "mean_absolute_difference_in_changes_between_members_as_percent_of_their_mean_size": 24.5}, "r²SCAN-D4 against ωB97M-V": {"on_each_member's_sign": {"agree": 3, "disagree": 0}, "on_each_pair's_order": {"agree": 3, "disagree": 0}, "mean_difference": 0.44, "mean_absolute_difference_as_percent_of_the_mean_size": 3.8, "mean_absolute_difference_in_changes_between_members_as_percent_of_their_mean_size": 53.1}, "B2GP-PLYP-D3(BJ) against ωB97M-V": {"on_each_member's_sign": {"agree": 3, "disagree": 0}, "on_each_pair's_order": {"agree": 3, "disagree": 0}, "mean_difference": 0.197, "mean_absolute_difference_as_percent_of_the_mean_size": 1.7, "mean_absolute_difference_in_changes_between_members_as_percent_of_their_mean_size": 15.3}, "CCSD(T) against ωB97M-V": {"on_each_member's_sign": {"agree": 3, "disagree": 0}, "on_each_pair's_order": {"agree": 3, "disagree": 0}, "mean_difference": 0.15, "mean_absolute_difference_as_percent_of_the_mean_size": 1.3, "mean_absolute_difference_in_changes_between_members_as_percent_of_their_mean_size": 26.5}}}, {"quantity": "the threshold at 0 K of dissociative attachment, with the electron on what remains, in eV", "methods_and_checks": ["A threshold is the least energy that an electron has to bring for the parts at rest, with no barrier or resonance calculated, and a negative one means that the step gives out energy. Single points in PySCF, in a triple-zeta basis with diffuse functions (quadruple zeta for CCSD(T)), on ωB97X-D3(BJ) structures, with a shared spin–orbit shift and, unless the value is vertical, zero-point energy. A member may never have been made. Each ion has the lowest form that any start reached. Other isomers weren't searched for, and may lie lower. Thresholds of attachment aren't checked against measurements."], "members": [{"member": "e⁻ + PtBr2 → PtBr⁻ + Br", "ωB97M-V": 0.72, "PBE0-D3(BJ)": 1.03, "r²SCAN-D4": 1.34, "B2GP-PLYP-D3(BJ)": 0.69, "CCSD(T)": 0.67}, {"member": "e⁻ + PtBr2(CO) → PtBr(CO)⁻ + Br", "ωB97M-V": -1.43, "PBE0-D3(BJ)": -1.29, "r²SCAN-D4": -1.24, "B2GP-PLYP-D3(BJ)": -1.59, "CCSD(T)": -1.58}, {"member": "e⁻ + PtBr2(CO)2 → PtBr(CO)2⁻ + Br", "ωB97M-V": -0.32, "PBE0-D3(BJ)": -0.29, "r²SCAN-D4": -0.32, "B2GP-PLYP-D3(BJ)": -0.44, "CCSD(T)": -0.35}], "agreement": {"margin": 0.05, "all methods": {"on_each_member's_sign": {"agree": 3, "disagree": 0}, "on_each_pair's_order": {"agree": 3, "disagree": 0}}, "PBE0-D3(BJ) against ωB97M-V": {"on_each_member's_sign": {"agree": 3, "disagree": 0}, "on_each_pair's_order": {"agree": 3, "disagree": 0}, "mean_difference": 0.16, "mean_absolute_difference_as_percent_of_the_mean_size": 19.4, "mean_absolute_difference_in_changes_between_members_as_percent_of_their_mean_size": 13.0}, "r²SCAN-D4 against ωB97M-V": {"on_each_member's_sign": {"agree": 3, "disagree": 0}, "on_each_pair's_order": {"agree": 3, "disagree": 0}, "mean_difference": 0.27, "mean_absolute_difference_as_percent_of_the_mean_size": 32.8, "mean_absolute_difference_in_changes_between_members_as_percent_of_their_mean_size": 28.8}, "B2GP-PLYP-D3(BJ) against ωB97M-V": {"on_each_member's_sign": {"agree": 3, "disagree": 0}, "on_each_pair's_order": {"agree": 3, "disagree": 0}, "mean_difference": -0.103, "mean_absolute_difference_as_percent_of_the_mean_size": 12.6, "mean_absolute_difference_in_changes_between_members_as_percent_of_their_mean_size": 6.0}, "CCSD(T) against ωB97M-V": {"on_each_member's_sign": {"agree": 3, "disagree": 0}, "on_each_pair's_order": {"agree": 3, "disagree": 0}, "mean_difference": -0.0767, "mean_absolute_difference_as_percent_of_the_mean_size": 9.3, "mean_absolute_difference_in_changes_between_members_as_percent_of_their_mean_size": 5.6}}}]}